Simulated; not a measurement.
{"formula": "Li2In2GeSe6", "space_group": "Cc", "property": "relaxed structure and ground state", "method": {"name": "rVV10", "program": "VASP 6.6.1", "in_general": "The crystal is relaxed with density functional theory in VASP, a plane-wave PAW code, using rVV10, a nonlocal van der Waals functional, with spin. DFT starts from a learned potential's guess (PET-MAD or PET-OMat) where that lies near the starting structure, and from the starting structure too where the guess goes far. A few collinear magnetic orders are tried wherever a moment survives, and the relaxation keeps the starting symmetry unless such an order lowers it. All this is at 0 K, for perfectly ordered crystals, without zero-point energy, spin–orbit coupling or a Hubbard U. VASP gives the energies, forces and stresses, and our own optimiser moves the atoms and the cell, with the stress corrected for the finite cutoff."}, "structure": {"cell": {"a": 12.953, "b": 7.517, "c": 12.901, "beta": 110.49}, "sites": [["Li", "4a", 0, 0.102, 0], ["Li", "4a", 0.213, 0.2983, 0.6704], ["In", "4a", 0.0256, 0.4024, 0.3164], ["In", "4a", 0.3449, 0.0712, 0.0109], ["Ge", "4a", 0.2765, 0.2344, 0.2526], ["Se", "4a", 0.0205, 0.2517, 0.5014], ["Se", "4a", 0.1942, 0.2673, 0.0571], ["Se", "4a", 0.2014, 0.9748, 0.3044], ["Se", "4a", 0.2341, 0.4868, 0.343], ["Se", "4a", 0.3966, 0.2355, 0.6235], ["Se", "4a", 0.4718, 0.2505, 0.3031]], "relaxed_in": "rVV10", "starting_structure": "a measured one from the Crystallography Open Database", "before_relaxation": {"space_group": "Cc", "cell": {"a": 12.723, "b": 7.453, "c": 12.67, "beta": 109.83}, "sites": [["Li", "4a", 0, 0.099, 0], ["Li", "4a", 0.2073, 0.306, 0.6514], ["In", "4a", 0.0189, 0.4084, 0.3067], ["In", "4a", 0.3421, 0.0711, 0.0029], ["Ge", "4a", 0.2721, 0.2323, 0.2472], ["Se", "4a", 0.0131, 0.2558, 0.4877], ["Se", "4a", 0.1963, 0.264, 0.0536], ["Se", "4a", 0.1995, 0.9772, 0.3009], ["Se", "4a", 0.2247, 0.4853, 0.3295], ["Se", "4a", 0.3947, 0.2253, 0.6164], ["Se", "4a", 0.4654, 0.248, 0.299]]}}, "values": {"volume_Å3_per_atom": 26.74, "density_g_per_cm3": 4.46, "formation_energy_eV_per_atom": -0.661, "band_gap_eV": 0.98, "least_direct_gap_eV": 0.98, "magnetic_order": "none"}, "measured": ["Measured at an unlisted temperature: a = 12.723 Å, b = 7.453 Å, c = 12.670 Å and β = 109.83° (Yin et al., Inorganic Chemistry, 2012; COD 4329226). The relaxed volume is 4.1% larger. In the measured cell, the relaxed fractional coordinates put every atom within 0.15 Å of its measured place."], "notes_on_the_results": {"notes": ["Relaxed Li₂In₂GeSe₆: space group Cc, 22 atoms in the primitive cell, 26.74 Å³ per atom, 4.46 g/cm³", "Neighbours: Li1 and Li2 have 4 Se at 2.67 to 2.72 Å [LiSe₄, with angles of 83 to 123°]. In1 and In2 have 4 Se at 2.66 to 2.70 Å [InSe₄, with angles of 89 to 119°]. Ge has 4 Se (3 at 2.38 and 1 at 2.39 Å) [GeSe₄ tetrahedron, angles 103 to 118°]. Se1 and Se5 have 2 In at 2.66 to 2.68 Å and 2 Li at 2.67 to 2.71 Å. Se2, Se3, Se4 and Se6 have 1 Ge at 2.38 to 2.39 Å, 1 Li at 2.67 to 2.72 Å and 1 In at 2.67 to 2.70 Å. The shortest Li–Ge distance is 3.68 Å, In–Ge 3.73 Å and In–In 3.99 Å.", "DFT ends in this structure both from the starting structure and from a learned potential's guess.", "Formation energy: −0.661 eV per atom, from bcc Li (space group Im-3m), fcc In (space group Fm-3m, not its usual form), Ge (space group Fd-3m) and trigonal Se (space group P3_121).", "Magnetism: no moments survive from a start with parallel spins.", "Band gap (rVV10): 0.98 eV, direct, at Γ."]}, "run_times": {"this_calculation": ["The learned potential PET-MAD, first guess at the structure, which DFT may not use (22 atoms): 12 s on 4 vCPUs (AMD EPYC).", "VASP, rVV10 single point, 3 runs (22 atoms): from 2.1 min (15 k-points, spin-polarised, light settings) to 2.6 min (32 k-points) on 32 vCPUs, summing to 7.0 min.", "The learned potential PET-OMat, finite-difference Hessian to precondition DFT's relaxation, 4 runs (22 atoms): 14 to 16 s each on 4 vCPUs (AMD EPYC), summing to 60 s.", "VASP, rVV10 relaxation, 4 runs (22 atoms): from 2.8 min (15 k-points, 3 steps) to 4.8 min (15 k-points, 4 steps) on 32 vCPUs, summing to 15 min.", "VASP, rVV10 single point with band energies (22 atoms, 32 k-points, bands at 114 k-points): 15 min on 32 vCPUs (AMD EPYC).", "Together these used 20 vCPU-hours."]}}